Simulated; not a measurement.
{"formula": "Rh6Pt", "space_group": "C2/m", "property": "optical response and colour of a metal", "method": {"name": "r²SCAN", "program": "dft", "known_error": "In our tests on 21 metals, its reflectance near 633 nm missed the measured one by 4 percentage points in the median, but by 19 to 28 in copper, TiN and AuAl₂, and in an earlier test by 38 in VN."}, "notes": ["The spectrum is that of independent particles, without local fields or spin–orbit coupling. The free electrons' damping isn't calculated, but taken as 0.1 eV. The transitions between bands are smeared by 0.1 eV, and their lifetimes, which would smooth peaks and dips, are left out.", "A reflectance is a flat surface's at normal incidence, and the colour is that of its mirror reflection in daylight. They and ε are means over polarisations. The film is free-standing and has that mean ε, and the sunlight is AM1.5G. The sphere is far smaller than the wavelength, and a value for a range is a mean over photon energy. The dip is the lowest clear local minimum from 390 to 750 nm, and its place is only rough.", "The lowest plasmon is taken as the first energy at which ε₁ rises through zero with an ε₂ under 2, or under 5 if that zero is sharp. The strongest peak of energy loss can lie far higher. Over 8 eV ε₁ often grazes zero, so the plasmon can be many eV wide, and another zero could have counted. Its energy hasn't been tested against measurement."], "structure": {"cell": {"a": 8.545, "b": 3.818, "c": 6.043, "beta": 98.12}, "sites": [["Rh", "4i", 0.1429, 0, 0.4315], ["Rh", "4i", 0.2851, 0, 0.8532], ["Rh", "4i", 0.427, 0, 0.288], ["Pt", "2a", 0, 0, 0]], "relaxed_in": "r²SCAN", "starting_structure": "a guess, made by putting other elements into another crystal's structure, and relaxing or resizing it with learned potentials"}, "values": {"unscreened_plasma_energy_of_free_electrons_eV": 8.53, "least_unscreened_plasma_energy_over_polarisations_eV": 8.28, "polarisation_of_plasmon_and_onset": "none, as they are those of the mean ε", "lowest_plasmon_eV": 8.96, "interband_onset_eV": null, "reflectance_percent": {"450 nm": 77, "550 nm": 82, "633 nm": 83, "650 nm": 83}, "permittivity_at_633_nm": {"ε1": -38, "ε2": 31}, "dip_in_reflectance": {"wavelength_nm": 400, "reflectance_percent": 75}, "interband_ε2": {"0.5 eV": 109, "0.75 eV": 69, "1 eV": 59, "1.25 eV": 51, "1.5 eV": 44, "2 eV": 28, "3 eV": 15, "5 eV": 4.0}, "plasmonic_quality_−ε1/ε2_at_633_nm": 1.2, "colour_CIELAB": {"L*": 92, "a*": 0, "b*": 3, "C*": 3}, "sunlight_absorbed_by_an_opaque_piece_percent": 16, "daylight_through_a_10_nm_film_percent": 11, "width_of_hyperbolic_range_eV": 0.0, "absorption_of_a_small_sphere_in_water_um2_per_um3": {"400 to 700 nm": 6.5, "700 to 1350 nm": 1.4}, "mean_interband_ε2_from_800_to_2500_nm": 62}, "ground_state": {"method": "r²SCAN", "program": "dft", "energy_above_hull_meV_per_atom": 0, "magnetic_order": "none"}, "notes_on_the_results": {"notes": ["The free electrons' plasma energy is 8.53 eV (8.7 along b, 8.7 at 23° from a and 8.3 at 31° from c). With the transitions between bands, the lowest plasmon lies at 8.96 eV, where the mean ε₁ rises through zero and ε₂, with the free electrons' part, is 1.5.", "The mean ε₂ of the transitions between bands is already over 1 at 0.3 eV, the lowest energy that is looked at, so no onset is given. A clear window, in which it stays under 1 just above the plasmon, is looked for only where the plasmon lies under 5 eV.", "The absorption of a small sphere of it in water has no strong, clear peak between 0.5 and 5 eV, but rises to 88 μm² per μm³ by 5 eV. The sphere's plasmon needs ε₁ near −3.5 and a small ε₂."]}, "run_times": {"this_property": ["r²SCAN single point with independent-particle optics (7 atoms, 588 k-points, 66 empty bands): 61 min on 4 vCPUs (AMD EPYC)."]}}